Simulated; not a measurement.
{"formula": "Mn3Ir", "space_group": "Pmmn", "property": "Mössbauer parameters", "of": {"nucleus": "193Ir"}, "method": {"name": "r²SCAN", "program": "dft", "known_error": "These runs use the DFT code's usual PAW data, as the ground state did."}, "notes": ["The hyperfine field rests on the calculated magnetic order, leaves out its orbital and dipolar parts, which can be as large, and isn't given as a value. It has hardly been tested at this nucleus, and may be several times off.", "Spin–orbit coupling is left out, which can move the gradients at and beside Ir. In our tests it moved some heavy elements' by next to nothing, and Bi's in Bi₂Se₃ by over half.", "The gradients are those of the magnetic state, whose order, uneven filling of the orbitals or slight distortion can give a site a gradient or an asymmetry that the structure's symmetry forbids.", "The remaining notes are on the crystal's structure and ground state.", "r²SCAN can give a metal moments that are too large, or that the real one lacks, and can choose the wrong order.", "r²SCAN's large moments on Mn made several metals' volumes over 5% too large in our tests."], "caution": "The crystal's structure or ground state is in some doubt; see the notes after the results.", "values": {"sites": {"Ir": {"isomer_shift_mm_per_s": 1.04, "quadrupole_splitting_mm_per_s": 1.46, "Vzz_1e21_V_per_m2": 9.3, "asymmetry": 0.33, "Vzz_axis": "along b (towards a neighbouring Mn)", "contact_hyperfine_field_T": null}}}, "structure": {"origin_choice": 2, "cell": {"a": 4.406, "b": 5.495, "c": 4.686}, "sites": [["Mn", "2a", 0.25, 0.25, 0.1562], ["Mn", "4e", 0.25, 0.5022, 0.6808], ["Ir", "2b", 0.25, 0.75, 0.1906]], "relaxed_in": "r²SCAN", "starting_structure": "a calculated one from the Alexandria database"}, "ground_state": {"method": "r²SCAN", "program": "dft", "energy_above_hull_meV_per_atom": 21, "magnetic_order": "ferrimagnetic"}, "notes_on_the_results": {"notes": ["The parameters are for atoms at rest. Velocities are for the γ ray of 73 keV. The splitting has the sign of eQVzz, for the ground level's tabulated quadrupole moment Q of +751 mb (Stone, IAEA, INDC(NDS)-0833, 2021).", "At Ir the calculation gives a contact hyperfine field of −121.5 T, counted as positive along the crystal's net spin moment.", "By Löwdin's projections in the DFT code, Ir's d orbitals hold 8.26 electrons, and dxy + dx²−y² − (dxz + dyz)/2 − dz² is +0.01, with z along the axis of Vzz. These counts move charge from anions to cations, so they compare only between sites with like neighbours, and to about 0.03 electron. A positive imbalance makes Vzz more positive, but uneven p orbitals, which aren't counted, often outweigh it.", "The isomer shift is against Ir metal, from the density at the nucleus by a straight line that is fitted to the measured shifts of 7 sites. So few sites make the known error itself unsure, and five of them are complex ions, which we calculated in salts of our own choice.", "The remaining notes are on the crystal's structure and ground state.", "The crystal lies 21 meV per atom above another structure of this formula, one built by analogy with a form of Re₃Ir, in space group Pm-3m.", "A non-collinear magnetic order, of which none was calculated, is likely to be lower."]}, "run_times": {"this_property": ["r²SCAN single point with electric field gradients (8 atoms, 3,432 k-points, spin-polarised): 56 s on 16 vCPUs (Intel Xeon).", "r²SCAN single point with electric field gradients on a coarser k-mesh as a check (8 atoms, 1,600 k-points, spin-polarised): 57 s on 16 vCPUs (Intel Xeon).", "r²SCAN single point (8 atoms, 784 k-points, spin-polarised): 27 s on 16 vCPUs (AMD EPYC).", "Together these used 37 vCPU-minutes."]}}